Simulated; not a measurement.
{"material": "amorphous Lu₂Zn₂O₅ on Si", "family": "amorphous insulators on silicon, germanium and other cubic channels", "design": {"channel": "Si", "host": "Lu", "guest": "Zn", "share": 0.5, "nitrogen": 0}, "what": "one periodic stack of amorphous Lu₂Zn₂O₅ and Si(001), with two interfaces", "formula": "Lu28Zn28O86Si88", "method": "A stack is periodic, with two abrupt interfaces on Si(001), and has no native oxide, interlayer, hydrogen or fixed charge. The insulator has just enough extra anions to take the electrons of the faces' cut bonds. The insulator was melted and quenched between the faces by the learned potential PET-MAD, with every mass set to 25 u, under restraints that keep the channel whole, its back bonds free of anions, the anions apart and the film unpolarised. Then r²SCAN relaxed it for up to about eight steps at one k-point, with the channel's inner planes held, and lined up the two sides by the potentials at their atoms. The insulator's edges are medians over 6 cells of the glass alone, which PET-MAD quenched and r²SCAN relaxed. They are from PBE0 with 1/ε∞ of exact exchange, in one snapshot of PET-MAD's zero-point and 300 K vibrations. The channel's edges are HSE06's at r²SCAN's lattice, with the valence edge raised as spin–orbit coupling raises r²SCAN's. The code is our DFT code, but for the channel's lattice and spin–orbit shift and the glass's ε∞, which are VASP's.", "check_against_measurements": {"summary": "This method failed its check, against internal photoemission from one group on 12 channels and photoemission from seven groups on silicon. Between channels, a change in the insulator's conduction edge over the channel's valence edge was 0.68 eV off (root mean square), where 0.5 was allowed and predicting no change gives 0.70. A change of insulator was 0.69 eV off for electrons, against 0.64, and 0.87 for holes, against 0.92. Without silica, both were about twice as far off as predicting no change. Against internal photoemission, the conduction edges of insulators other than silica lay 0.5 eV too low on silicon, on average, and 0.5 eV too high on germanium. Barriers for holes were 0.7 eV too high on average, and Al₂O₃'s and HfO₂'s on silicon 0.9 to 2.3 eV too high. Nine of the alloy channels weren't compared, SiGe among them. The channel's gap, which the barrier for electrons subtracts, is unchecked, as are the density, the permittivity and the bonds.", "properties": {}}, "caveats": ["The potential feels no long-range field, and it sets where the ions near the interface end up, and so the interface's dipole. Melting eight pairs again in r²SCAN moved their mean barriers by up to 0.7 eV, and the standard errors leave that out.", "A stack has a gap if r²SCAN gives it over 0.3 eV at its one k-point. The others are averaged in, and the mean is unsound if they are the majority.", "By our own rule, a cell is partly crystallised if its cations' strongest Bragg peak is over half a perfect crystal's. Glassy ones have 0.15 to 0.4 of it, and some lie between.", "The hybrid's gaps of these glasses can miss those of real films by about 2 eV either way. Silica's is 9.9 eV against a measured 8.9 (Afanas'ev and Stesmans, 2000)."], "against_photoemission": "This very pair wasn't compared. In the check's LaLuO₃ on Si, the insulator's conduction edge over the channel's valence edge is 0.12 eV below one group's measured value, and the barrier for holes is 0.21 eV above what follows from that group's gap of the insulator. In the check's Lu₂O₃ on Si, the insulator's conduction edge over the channel's valence edge is 0.32 eV below one group's measured value, and the barrier for holes is 0.57 eV above what follows from that group's gap of the insulator. This design may miss by another amount.", "this_stack": {"electron_barrier_ev": 0.517, "hole_barrier_ev": 2.766, "r2scan_gap_at_one_k_point_ev": 1.158}, "mean_of_all_stacks": {"electron_barrier_ev": 0.753, "hole_barrier_ev": 2.529, "percent_with_a_gap": 60.0}, "partly_crystallised": false, "strongest_bragg_peak_of_the_cations": 0.215, "mean_atom_of_the_channel_faces": {"bonds_to_insulator_anions": 2.0, "bonds_to_insulator_cations": 0.062, "bonds_along_the_face": 0.0, "share_with_under_four_bonds": 0.0}, "largest_force_left_ev_angstrom": 0.026, "quench_ps": 15.3, "structure_from_learned_potential": {"lattice_angstrom": [[10.88, 0.0, 0.0], [0.0, 10.88, 0.0], [0.0, 0.0, 31.278]], "sites_fractional": [["Si", 0.0286, 0.0207, 0.4339], ["Si", 0.2312, 0.2489, 0.4353], ["Si", 0.0242, 0.518, 0.4414], ["Si", 0.2297, 0.7296, 0.4347], ["Si", 0.5313, 0.0179, 0.4329], ["Si", 0.7299, 0.2319, 0.4358], ["Si", 0.525, 0.5257, 0.4345], ["Si", 0.7259, 0.7422, 0.4375], ["Si", 0.122, 0.3831, 0.3913], ["Si", 0.3795, 0.1321, 0.3951], ["Si", 0.1274, 0.8737, 0.391], ["Si", 0.378, 0.6279, 0.392], ["Si", 0.6281, 0.3778, 0.3923], ["Si", 0.8772, 0.1267, 0.3934], ["Si", 0.6308, 0.8775, 0.3887], ["Si", 0.8773, 0.6281, 0.3982], ["Si", 0.9994, 0.2528, 0.3485], ["Si", 0.2554, 0.003, 0.3494], ["Si", 0.9972, 0.7493, 0.3495], ["Si", 0.2528, 0.5023, 0.3481], ["Si", 0.5012, 0.2534, 0.3488], ["Si", 0.7565, 0.0031, 0.3474], ["Si", 0.4996, 0.7529, 0.3475], ["Si", 0.7562, 0.503, 0.3501], ["Si", 0.125, 0.125, 0.3044], ["Si", 0.375, 0.375, 0.3044], ["Si", 0.125, 0.625, 0.3044], ["Si", 0.375, 0.875, 0.3044], ["Si", 0.625, 0.125, 0.3044], ["Si", 0.875, 0.375, 0.3044], ["Si", 0.625, 0.625, 0.3044], ["Si", 0.875, 0.875, 0.3044], ["Si", 0.0, 0.0, 0.2609], ["Si", 0.25, 0.25, 0.2609], ["Si", 0.0, 0.5, 0.2609], ["Si", 0.25, 0.75, 0.2609], ["Si", 0.5, 0.0, 0.2609], ["Si", 0.75, 0.25, 0.2609], ["Si", 0.5, 0.5, 0.2609], ["Si", 0.75, 0.75, 0.2609], ["Si", 0.125, 0.375, 0.2174], ["Si", 0.375, 0.125, 0.2174], ["Si", 0.125, 0.875, 0.2174], ["Si", 0.375, 0.625, 0.2174], ["Si", 0.625, 0.375, 0.2174], ["Si", 0.875, 0.125, 0.2174], ["Si", 0.625, 0.875, 0.2174], ["Si", 0.875, 0.625, 0.2174], ["Si", 0.0, 0.25, 0.1739], ["Si", 0.25, 0.0, 0.1739], ["Si", 0.0, 0.75, 0.1739], ["Si", 0.25, 0.5, 0.1739], ["Si", 0.5, 0.25, 0.1739], ["Si", 0.75, 0.0, 0.1739], ["Si", 0.5, 0.75, 0.1739], ["Si", 0.75, 0.5, 0.1739], ["Si", 0.125, 0.125, 0.1304], ["Si", 0.375, 0.375, 0.1304], ["Si", 0.125, 0.625, 0.1304], ["Si", 0.375, 0.875, 0.1304], ["Si", 0.625, 0.125, 0.1304], ["Si", 0.875, 0.375, 0.1304], ["Si", 0.625, 0.625, 0.1304], ["Si", 0.875, 0.875, 0.1304], ["Si", 0.9997, 0.9972, 0.0831], ["Si", 0.2507, 0.2535, 0.0862], ["Si", 0.9994, 0.4975, 0.0882], ["Si", 0.2457, 0.7525, 0.0838], ["Si", 0.4983, 0.0027, 0.0874], ["Si", 0.7547, 0.25, 0.0856], ["Si", 0.4943, 0.5006, 0.0865], ["Si", 0.7508, 0.7531, 0.0868], ["Si", 0.1243, 0.3807, 0.043], ["Si", 0.381, 0.1318, 0.043], ["Si", 0.1229, 0.8741, 0.0351], ["Si", 0.3648, 0.6184, 0.0406], ["Si", 0.627, 0.3796, 0.0449], ["Si", 0.876, 0.1254, 0.0381], ["Si", 0.6219, 0.8788, 0.0442], ["Si", 0.874, 0.619, 0.0456], ["Si", 0.0295, 0.2359, 0.9989], ["Si", 0.2466, 0.028, 0.9973], ["Si", 0.0052, 0.7122, 0.9971], ["Si", 0.22, 0.5153, 0.992], ["Si", 0.5194, 0.2489, 0.9997], ["Si", 0.7164, 0.0251, 0.9989], ["Si", 0.5112, 0.7333, 0.0043], ["Si", 0.7227, 0.5276, 0.001], ["O", 0.1072, 0.6926, 0.8204], ["O", 0.0211, 0.2293, 0.6444], ["Zn", 0.1895, 0.2807, 0.9322], ["O", 0.5355, 0.5081, 0.6033], ["O", 0.269, 0.7893, 0.4809], ["O", 0.6305, 0.1219, 0.4514], ["Lu", 0.1653, 0.3668, 0.6367], ["Lu", 0.1092, 0.1665, 0.7083], ["Lu", 0.8943, 0.883, 0.5275], ["O", 0.45, 0.7846, 0.9617], ["O", 0.873, 0.9163, 0.8433], ["O", 0.5523, 0.9773, 0.5641], ["O", 0.0277, 0.2436, 0.5409], ["Lu", 0.6326, 0.3743, 0.9108], ["Zn", 0.863, 0.7612, 0.6983], ["O", 0.6204, 0.6348, 0.9911], ["Zn", 0.2045, 0.9767, 0.5865], ["Lu", 0.8778, 0.4031, 0.6369], ["O", 0.6194, 0.1382, 0.9853], ["Lu", 0.8659, 0.0674, 0.788], ["O", 0.1463, 0.9765, 0.6892], ["O", 0.5247, 0.2194, 0.7434], ["Lu", 0.3578, 0.8934, 0.6808], ["O", 0.0047, 0.7387, 0.6556], ["O", 0.9039, 0.7276, 0.9591], ["Lu", 0.1559, 0.4076, 0.5356], ["O", 0.9861, 0.7164, 0.7426], ["O", 0.9165, 0.1646, 0.727], ["Zn", 0.5908, 0.2614, 0.6897], ["O", 0.4481, 0.7605, 0.6399], ["Zn", 0.6287, 0.3474, 0.5939], ["O", 0.736, 0.5097, 0.7638], ["O", 0.4782, 0.4939, 0.7108], ["O", 0.7408, 0.9804, 0.9493], ["Zn", 0.649, 0.8237, 0.7371], ["O", 0.2516, 0.7579, 0.7161], ["Lu", 0.8777, 0.3534, 0.8452], ["O", 0.5071, 0.2778, 0.6371], ["Lu", 0.5836, 0.5438, 0.8116], ["O", 0.2959, 0.9996, 0.949], ["Zn", 0.2823, 0.6689, 0.8177], ["O", 0.5575, 0.1834, 0.882], ["Lu", 0.1168, 0.6025, 0.7031], ["O", 0.9955, 0.4589, 0.4883], ["Lu", 0.1852, 0.1594, 0.8259], ["O", 0.8106, 0.9196, 0.7292], ["Zn", 0.1823, 0.7142, 0.5304], ["O", 0.2627, 0.8064, 0.5783], ["O", 0.1798, 0.2601, 0.7679], ["Zn", 0.6734, 0.1666, 0.5244], ["Lu", 0.9218, 0.1453, 0.5909], ["O", 0.027, 0.9735, 0.5892], ["O", 0.8024, 0.3146, 0.5795], ["O", 0.469, 0.4723, 0.4774], ["O", 0.007, 0.9837, 0.4835], ["O", 0.9933, 0.0194, 0.9314], ["Zn", 0.0501, 0.9044, 0.6447], ["O", 0.2731, 0.0624, 0.5362], ["Zn", 0.4907, 0.0418, 0.7673], ["Lu", 0.9439, 0.6619, 0.5958], ["Lu", 0.4071, 0.1739, 0.5851], ["O", 0.2819, 0.2327, 0.8846], ["Lu", 0.4822, 0.7205, 0.9011], ["O", 0.2127, 0.9866, 0.8604], ["O", 0.304, 0.638, 0.8798], ["O", 0.3447, 0.0147, 0.6248], ["Lu", 0.6717, 0.8701, 0.8371], ["O", 0.5448, 0.2612, 0.5471], ["Zn", 0.954, 0.1689, 0.9065], ["Zn", 0.6567, 0.5361, 0.7081], ["Zn", 0.8864, 0.3454, 0.5219], ["O", 0.685, 0.3985, 0.845], ["Lu", 0.1036, 0.608, 0.8868], ["Lu", 0.8576, 0.358, 0.7399], ["Zn", 0.4345, 0.8693, 0.5891], ["O", 0.7523, 0.8142, 0.4831], ["O", 0.0111, 0.7307, 0.5376], ["O", 0.4951, 0.8879, 0.867], ["Lu", 0.8858, 0.6305, 0.7954], ["O", 0.7911, 0.2491, 0.7936], ["O", 0.6609, 0.0378, 0.8007], ["Zn", 0.5983, 0.8493, 0.5178], ["O", 0.0183, 0.2927, 0.9501], ["Lu", 0.6367, 0.684, 0.6159], ["Zn", 0.4309, 0.4473, 0.6512], ["Zn", 0.3749, 0.6308, 0.7352], ["Zn", 0.3347, 0.9401, 0.5009], ["Lu", 0.4632, 0.5375, 0.5396], ["O", 0.1522, 0.1473, 0.9898], ["O", 0.6241, 0.6349, 0.4483], ["O", 0.2756, 0.5669, 0.5495], ["O", 0.9946, 0.185, 0.8443], ["Zn", 0.1506, 0.9474, 0.9193], ["O", 0.7002, 0.7304, 0.793], ["Zn", 0.6837, 0.115, 0.9157], ["O", 0.2633, 0.2778, 0.687], ["O", 0.7034, 0.7523, 0.8934], ["O", 0.4431, 0.3937, 0.8113], ["O", 0.7778, 0.0792, 0.6358], ["Zn", 0.7081, 0.9706, 0.5943], ["O", 0.1358, 0.1282, 0.4432], ["O", 0.0637, 0.7991, 0.8986], ["Lu", 0.3995, 0.0554, 0.8796], ["O", 0.7909, 0.5639, 0.6171], ["O", 0.1137, 0.6192, 0.9764], ["Zn", 0.1288, 0.1345, 0.5096], ["O", 0.2348, 0.5123, 0.7501], ["O", 0.1623, 0.44, 0.8532], ["O", 0.3956, 0.1161, 0.8126], ["O", 0.4358, 0.6677, 0.7922], ["O", 0.2389, 0.2996, 0.4837], ["O", 0.2612, 0.5391, 0.6528], ["O", 0.4913, 0.9381, 0.4748], ["O", 0.9607, 0.4496, 0.789], ["O", 0.1333, 0.6212, 0.4508], ["Zn", 0.1347, 0.4315, 0.7925], ["O", 0.757, 0.4835, 0.9521], ["Zn", 0.8215, 0.0528, 0.691], ["Lu", 0.3481, 0.4299, 0.875], ["O", 0.0723, 0.997, 0.7793], ["O", 0.797, 0.0535, 0.5437], ["Lu", 0.069, 0.8781, 0.8348], ["O", 0.7858, 0.8051, 0.5864], ["O", 0.5, 0.9182, 0.7255], ["O", 0.5271, 0.5306, 0.885], ["O", 0.0354, 0.4781, 0.5948], ["O", 0.7956, 0.2493, 0.9028], ["O", 0.539, 0.7127, 0.551], ["Lu", 0.3566, 0.3423, 0.7453], ["Lu", 0.5931, 0.2344, 0.8136], ["O", 0.2683, 0.3128, 0.583], ["O", 0.9986, 0.4458, 0.6918], ["O", 0.4888, 0.3209, 0.9562], ["Lu", 0.8779, 0.8722, 0.9148], ["O", 0.9078, 0.5623, 0.8663], ["O", 0.6934, 0.7042, 0.6883], ["Zn", 0.799, 0.6149, 0.9122], ["Zn", 0.302, 0.6607, 0.612], ["Zn", 0.1052, 0.8637, 0.738], ["O", 0.732, 0.3718, 0.6848], ["O", 0.2522, 0.4494, 0.9462], ["O", 0.7707, 0.2796, 0.4825]]}, "structure_after_r2scan": {"lattice_angstrom": [[10.88, 0.0, 0.0], [0.0, 10.88, 0.0], [0.0, 0.0, 31.278]], "sites_fractional": [["Si", 0.0242, 0.016, 0.4333], ["Si", 0.2273, 0.2437, 0.4357], ["Si", 0.0215, 0.5137, 0.4411], ["Si", 0.226, 0.726, 0.4345], ["Si", 0.5275, 0.0146, 0.4313], ["Si", 0.7263, 0.2289, 0.4346], ["Si", 0.5213, 0.5217, 0.4333], ["Si", 0.7215, 0.7379, 0.4364], ["Si", 0.1206, 0.3797, 0.3916], ["Si", 0.3763, 0.1306, 0.3949], ["Si", 0.125, 0.8709, 0.3908], ["Si", 0.3751, 0.6261, 0.3919], ["Si", 0.6261, 0.3757, 0.3916], ["Si", 0.8753, 0.1247, 0.3932], ["Si", 0.6286, 0.8748, 0.3879], ["Si", 0.8753, 0.6254, 0.3984], ["Si", 0.9983, 0.251, 0.3483], ["Si", 0.2534, 0.0014, 0.3492], ["Si", 0.9955, 0.7465, 0.3492], ["Si", 0.2505, 0.5004, 0.348], ["Si", 0.4996, 0.2514, 0.3484], ["Si", 0.7547, 0.0015, 0.347], ["Si", 0.4973, 0.7505, 0.3471], ["Si", 0.7547, 0.5016, 0.3497], ["Si", 0.125, 0.125, 0.3044], ["Si", 0.375, 0.375, 0.3044], ["Si", 0.125, 0.625, 0.3044], ["Si", 0.375, 0.875, 0.3044], ["Si", 0.625, 0.125, 0.3044], ["Si", 0.875, 0.375, 0.3044], ["Si", 0.625, 0.625, 0.3044], ["Si", 0.875, 0.875, 0.3044], ["Si", 0.0, 0.0, 0.2609], ["Si", 0.25, 0.25, 0.2609], ["Si", 0.0, 0.5, 0.2609], ["Si", 0.25, 0.75, 0.2609], ["Si", 0.5, 0.0, 0.2609], ["Si", 0.75, 0.25, 0.2609], ["Si", 0.5, 0.5, 0.2609], ["Si", 0.75, 0.75, 0.2609], ["Si", 0.125, 0.375, 0.2174], ["Si", 0.375, 0.125, 0.2174], ["Si", 0.125, 0.875, 0.2174], ["Si", 0.375, 0.625, 0.2174], ["Si", 0.625, 0.375, 0.2174], ["Si", 0.875, 0.125, 0.2174], ["Si", 0.625, 0.875, 0.2174], ["Si", 0.875, 0.625, 0.2174], ["Si", 0.0, 0.25, 0.1739], ["Si", 0.25, 0.0, 0.1739], ["Si", 0.0, 0.75, 0.1739], ["Si", 0.25, 0.5, 0.1739], ["Si", 0.5, 0.25, 0.1739], ["Si", 0.75, 0.0, 0.1739], ["Si", 0.5, 0.75, 0.1739], ["Si", 0.75, 0.5, 0.1739], ["Si", 0.125, 0.125, 0.1304], ["Si", 0.375, 0.375, 0.1304], ["Si", 0.125, 0.625, 0.1304], ["Si", 0.375, 0.875, 0.1304], ["Si", 0.625, 0.125, 0.1304], ["Si", 0.875, 0.375, 0.1304], ["Si", 0.625, 0.625, 0.1304], ["Si", 0.875, 0.875, 0.1304], ["Si", 0.001, 0.9958, 0.0836], ["Si", 0.2522, 0.2514, 0.0866], ["Si", 0.9993, 0.4976, 0.0885], ["Si", 0.2458, 0.7513, 0.084], ["Si", 0.4997, 0.0013, 0.0877], ["Si", 0.7551, 0.2492, 0.086], ["Si", 0.4952, 0.4995, 0.0869], ["Si", 0.7516, 0.7514, 0.0871], ["Si", 0.1254, 0.3794, 0.0442], ["Si", 0.3812, 0.1282, 0.0431], ["Si", 0.1217, 0.8716, 0.035], ["Si", 0.365, 0.6165, 0.0416], ["Si", 0.6264, 0.377, 0.0452], ["Si", 0.8765, 0.1231, 0.039], ["Si", 0.6219, 0.8755, 0.0448], ["Si", 0.8727, 0.6169, 0.0454], ["Si", 0.03, 0.2348, 0.0007], ["Si", 0.2462, 0.0241, 0.9977], ["Si", 0.0052, 0.7088, 0.9972], ["Si", 0.2207, 0.5132, 0.9937], ["Si", 0.5203, 0.244, 0.0004], ["Si", 0.7179, 0.0209, 0.0005], ["Si", 0.5104, 0.7314, 0.0052], ["Si", 0.7208, 0.5252, 0.0014], ["O", 0.1066, 0.6924, 0.8192], ["O", 0.0057, 0.2146, 0.6435], ["Zn", 0.1997, 0.2745, 0.939], ["O", 0.5292, 0.4954, 0.602], ["O", 0.2653, 0.7835, 0.4813], ["O", 0.6271, 0.1182, 0.4498], ["Lu", 0.1563, 0.3422, 0.6384], ["Lu", 0.0988, 0.1416, 0.7132], ["Lu", 0.8871, 0.874, 0.5271], ["O", 0.4482, 0.7818, 0.9624], ["O", 0.8665, 0.9099, 0.8418], ["O", 0.535, 0.9644, 0.5629], ["O", 0.0175, 0.2337, 0.5406], ["Lu", 0.6322, 0.3685, 0.9116], ["Zn", 0.8525, 0.7479, 0.6977], ["O", 0.6189, 0.6326, 0.9908], ["Zn", 0.1948, 0.9647, 0.5858], ["Lu", 0.8684, 0.3899, 0.6365], ["O", 0.6217, 0.1342, 0.9863], ["Lu", 0.8496, 0.0464, 0.7834], ["O", 0.1385, 0.9586, 0.6874], ["O", 0.5167, 0.2083, 0.7432], ["Lu", 0.3476, 0.8785, 0.6792], ["O", 0.9941, 0.7251, 0.6548], ["O", 0.9069, 0.722, 0.9579], ["Lu", 0.1477, 0.3959, 0.5371], ["O", 0.9744, 0.6988, 0.7414], ["O", 0.9025, 0.1512, 0.7246], ["Zn", 0.58, 0.25, 0.6892], ["O", 0.4376, 0.7433, 0.639], ["Zn", 0.6197, 0.3334, 0.5927], ["O", 0.7262, 0.4962, 0.7637], ["O", 0.4678, 0.4777, 0.7097], ["O", 0.7421, 0.9729, 0.9512], ["Zn", 0.6355, 0.8099, 0.736], ["O", 0.2416, 0.7411, 0.7141], ["Lu", 0.8723, 0.3409, 0.8452], ["O", 0.497, 0.2654, 0.6363], ["Lu", 0.5759, 0.5305, 0.8115], ["O", 0.293, 0.9956, 0.9488], ["Zn", 0.2808, 0.6673, 0.8174], ["O", 0.559, 0.1681, 0.8822], ["Lu", 0.1063, 0.5852, 0.7012], ["O", 0.9924, 0.4529, 0.488], ["Lu", 0.1845, 0.1766, 0.8334], ["O", 0.7966, 0.9076, 0.7273], ["Zn", 0.1736, 0.7048, 0.5294], ["O", 0.2456, 0.791, 0.5802], ["O", 0.1716, 0.2472, 0.7705], ["Zn", 0.6657, 0.1587, 0.5216], ["Lu", 0.9105, 0.1334, 0.5899], ["O", 0.0158, 0.9611, 0.5875], ["O", 0.7936, 0.3036, 0.5786], ["O", 0.4661, 0.4669, 0.4764], ["O", 0.9996, 0.9777, 0.4829], ["O", 0.9898, 0.0131, 0.933], ["Zn", 0.0409, 0.8905, 0.6427], ["O", 0.2627, 0.0518, 0.5358], ["Zn", 0.4801, 0.0303, 0.767], ["Lu", 0.9367, 0.6476, 0.5945], ["Lu", 0.3998, 0.158, 0.5841], ["O", 0.2896, 0.2317, 0.8897], ["Lu", 0.4817, 0.7125, 0.9026], ["O", 0.2055, 0.9925, 0.8599], ["O", 0.301, 0.6324, 0.8796], ["O", 0.3359, 0.9998, 0.6235], ["Lu", 0.6649, 0.86, 0.8369], ["O", 0.5358, 0.2481, 0.546], ["Zn", 0.9528, 0.1674, 0.9107], ["Zn", 0.6458, 0.5221, 0.708], ["Zn", 0.8806, 0.339, 0.5209], ["O", 0.6786, 0.3857, 0.8447], ["Lu", 0.0992, 0.6057, 0.8847], ["Lu", 0.8485, 0.3443, 0.7396], ["Zn", 0.4213, 0.8487, 0.5868], ["O", 0.7457, 0.8075, 0.4826], ["O", 0.0015, 0.7187, 0.5361], ["O", 0.4876, 0.8759, 0.8667], ["Lu", 0.875, 0.6189, 0.7947], ["O", 0.7876, 0.2317, 0.7944], ["O", 0.6501, 0.0227, 0.7983], ["Zn", 0.5894, 0.8402, 0.5162], ["O", 0.0197, 0.2922, 0.9522], ["Lu", 0.6293, 0.6722, 0.6154], ["Zn", 0.4236, 0.4359, 0.6496], ["Zn", 0.3647, 0.6152, 0.7339], ["Zn", 0.3295, 0.938, 0.4985], ["Lu", 0.4547, 0.5277, 0.5387], ["O", 0.155, 0.1474, 0.9901], ["O", 0.62, 0.6309, 0.4475], ["O", 0.2668, 0.556, 0.5494], ["O", 0.9962, 0.1843, 0.8494], ["Zn", 0.1466, 0.944, 0.919], ["O", 0.6912, 0.7195, 0.7928], ["Zn", 0.6844, 0.1092, 0.9179], ["O", 0.2491, 0.2536, 0.6894], ["O", 0.7002, 0.7476, 0.8941], ["O", 0.4366, 0.3815, 0.8118], ["O", 0.7619, 0.0682, 0.6335], ["Zn", 0.6923, 0.9595, 0.5918], ["O", 0.1321, 0.1225, 0.4433], ["O", 0.061, 0.7965, 0.8964], ["Lu", 0.3979, 0.0459, 0.8806], ["O", 0.7828, 0.5521, 0.6161], ["O", 0.1146, 0.6157, 0.9775], ["Zn", 0.1198, 0.1257, 0.5093], ["O", 0.2257, 0.4968, 0.7476], ["O", 0.1615, 0.4301, 0.8519], ["O", 0.3952, 0.1105, 0.8142], ["O", 0.4296, 0.6538, 0.79], ["O", 0.2341, 0.2927, 0.4844], ["O", 0.2514, 0.5193, 0.6523], ["O", 0.4866, 0.935, 0.4733], ["O", 0.9519, 0.4384, 0.7885], ["O", 0.1302, 0.6173, 0.4508], ["Zn", 0.1264, 0.4251, 0.7915], ["O", 0.7546, 0.4796, 0.9524], ["Zn", 0.8076, 0.0403, 0.6882], ["Lu", 0.3457, 0.4273, 0.8767], ["O", 0.0544, 0.982, 0.7734], ["O", 0.7843, 0.0419, 0.5424], ["Lu", 0.066, 0.8805, 0.8329], ["O", 0.7744, 0.7937, 0.5852], ["O", 0.4872, 0.9058, 0.7251], ["O", 0.5255, 0.524, 0.8848], ["O", 0.0285, 0.4651, 0.5955], ["O", 0.793, 0.246, 0.9052], ["O", 0.5271, 0.7047, 0.5503], ["Lu", 0.3468, 0.3268, 0.7454], ["Lu", 0.5851, 0.222, 0.8139], ["O", 0.2582, 0.2958, 0.5836], ["O", 0.9873, 0.4303, 0.692], ["O", 0.4893, 0.313, 0.9562], ["Lu", 0.8751, 0.8674, 0.914], ["O", 0.9043, 0.556, 0.8653], ["O", 0.683, 0.6906, 0.6879], ["Zn", 0.7994, 0.6106, 0.9126], ["Zn", 0.2884, 0.6428, 0.6116], ["Zn", 0.0967, 0.8431, 0.7363], ["O", 0.722, 0.3606, 0.6848], ["O", 0.2563, 0.4469, 0.9482], ["O", 0.7633, 0.2763, 0.482]]}, "definitions": "The barrier for holes is the channel's valence edge less the insulator's, and that for electrons is the insulator's conduction edge less the channel's. By our own rule, the glass's valence edge passes over one filled level for every 20 anions, which in oxides usually puts it 0.2 to 0.7 eV under the highest, and with nitrogen can put it further. Its conduction edge passes over up to as many empty levels that are spread over fewer than ten atoms.", "run_times": ["r²SCAN and HSE06 on the channel's crystal in our DFT code (8 atoms): 26 s on 16 vCPUs (Intel Xeon).", "melt, quench and vibrations of the glass with PET-MAD, 6 runs (117 atoms): 1,003 to 3,613 s each on 4 vCPUs (AMD EPYC, Intel Xeon).", "r²SCAN relaxation of the glass in our DFT code, 6 runs (117 atoms): 285 to 1,067 s each on 16 vCPUs (AMD EPYC, Intel Xeon).", "levels of the glass in our DFT code, once with HSE06 and twice with dielectric-dependent PBE0, 6 runs (117 atoms): 685 to 1,386 s each on 16 vCPUs (AMD EPYC, Intel Xeon).", "melt and quench of the insulator on the channel with PET-MAD, 10 runs (230 atoms): 539 to 2,230 s each on 16 vCPUs (AMD EPYC, Intel Xeon).", "r²SCAN relaxation of the stack in our DFT code, 10 runs (230 atoms): 140 to 418 s each on 16 vCPUs (AMD EPYC, Intel Xeon)."]}